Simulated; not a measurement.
{"reaction": "Mo(OEt)4 → Mo(OEt)3 + OEt", "what": "Loss of OEt from tetraethoxomolybdenum as a radical, in the gas", "ligands": {"OEt": "ethoxo"}, "about": "Each species is calculated as one uncharged molecule in vacuum, in its lowest form found, whatever its form in a real solid, liquid or vapour. Molecules are chosen to fill series, and some have never been made.", "series": ["Loss of OEt from M(OEt)4 as a radical, in the gas", "Loss of X from MoX4 as a radical, in the gas", "Loss of OEt from Mo(OEt)ₙ as a radical, in the gas"], "method": {"program": "The DFT code, in Gaussian basis sets, with all electrons and scalar relativity (X2C).", "structures": "Shapes, conformers and spins were searched with the learned potential OrbMol-v2. The lowest few of each spin were then relaxed in PBE0-D3(BJ), which also gave the harmonic vibrations. That used x2c-TZVPPall on C and H, and the energies' basis on other atoms.", "energies": "Single points on those structures, each with a search for lower electronic states, in x2c-TZVPPall (quadruple zeta from K on) with added diffuse functions, and with no counterpoise correction. Open shells are unrestricted, and so is a singlet where that lowers it. Each species has the spin that is lowest in ωB97M-V, which is the main method. ωB97M(2) is a double hybrid. Its second-order term can fail badly for a partly filled d shell, above all in the first row.", "thermal_terms": "An ideal gas at 1 bar, of rigid rotors with PBE0-D3(BJ)'s unscaled harmonic vibrations. The entropy of modes under about 100 cm⁻¹ is damped by Grimme's formula. Only one conformer counts, so entropies and free energies of floppy molecules are rough. All the methods share these terms, and the spin–orbit shift.", "charges_and_bond_orders": "Intrinsic charges and spin populations come from the DFT code's own form of intrinsic atomic orbitals, and bond orders are Wiberg–Mayer indices in similar orbitals.", "spin_orbit_coupling": "Its shift is that of self-consistent two-component PBE0, in a triple-zeta basis with spin–orbit core potentials on heavy atoms. A light degenerate radical has its first-order lowering instead, and a free F, Cl or Br atom has its hydride's shift plus that lowering (an atom's from the DFT code's built-in PBE atom)."}, "check_against_measurements": "This reaction counts as unchecked, as the check had too few cases like it. On 30 measured transition metals' bond enthalpies (nearly all to F, Cl or methyl, and none of them to Zr or Hf), ωB97M-V is off by a mean of 18 kJ/mol (4.8%), and passes the marks that were set beforehand.", "check_of_the_search": "Of 139 random reactions that were searched again, with 2.5 times the effort and other random starts, 0 of 263 species and 2 of 32 saddles came out over 4 kJ/mol lower. The largest fall in a barrier was 41 kJ/mol (13%). The reaction enthalpies moved by a mean of 0.1 kJ/mol (0.04%). That leaves out 1 whose repeat hadn't ended.", "products_less_reactants": {"enthalpy_at_298_K_kJ_per_mol": {"ωB97M-V": 309.1, "PBE0-D3(BJ)": 297.6, "r²SCAN-D4": 310.9, "ωB97M(2)": 324.7}, "agreement": "The 4 values agree on its sign. They span 27 kJ/mol, or 9% of ωB97M-V's.", "its_parts_kJ_per_mol": {"ωB97M-V electronic energy": 323.8, "spin–orbit shift": 0.0, "PBE0-D3(BJ) zero-point energy": -16.7, "heating to 298 K": 2.0}, "PBE0-D3(BJ)_entropy_at_298_K_J_per_mol_K": 189, "ωB97M-V_Gibbs_energy_at_1_bar_kJ_per_mol": {"298 K": 253, "500 K": 213, "700 K": 174}, "D3(BJ)_dispersion's_part_of_PBE0's_value_kJ_per_mol": 16.3}, "the_broken_bond_in_PBE0-D3(BJ)": {"ligand": "OEt", "distances_Å": {"Mo–O": 1.939}, "bond_order": 0.84, "relaxed_force_constant_N_per_m": 318, "ligand's_intrinsic_charge_e": -0.43, "ligand's_Bader_charge_e": -0.57, "electronic_energy_to_part_the_unrelaxed_fragments_kJ_per_mol": 340, "their_relaxation_afterwards_kJ_per_mol": {"the rest": -19, "the ligand": -8}}, "ceilings_on_the_rate": {"method": "A rough ceiling, as no path was searched: the equilibrium constant, times the rate at which the two products would rejoin if every collision of hard spheres 5 Å across did so, and at most kT/h. A barrier to rejoining, a change of spin or the need to line up makes the real rate lower, perhaps by powers of ten. It's the forward rate alone, in the high-pressure limit, so a small molecule at a reactor's pressure can be far slower, and a surface far faster. The rates aren't checked against measurements, and an error of 10 kJ/mol changes one 8-fold at 300 °C. The methods share their entropies, whose error can be tenfold too, and isn't in the spread.", "200 °C": {"log10_of_the_rate_per_s": {"ωB97M-V": -14.3, "PBE0-D3(BJ)": -13.1, "r²SCAN-D4": -14.5, "ωB97M(2)": -16.0}, "spread_across_methods_in_powers_of_ten": 3.0, "in_ωB97M-V": {"set_by": "the products' parting", "ΔH_kJ_per_mol": 308, "log10_of_the_prefactor_of_exp(−ΔH/RT)_per_s": 19.7}}, "300 °C": {"log10_of_the_rate_per_s": {"ωB97M-V": -8.4, "PBE0-D3(BJ)": -7.3, "r²SCAN-D4": -8.5, "ωB97M(2)": -9.8}, "spread_across_methods_in_powers_of_ten": 2.5, "in_ωB97M-V": {"set_by": "the products' parting", "ΔH_kJ_per_mol": 307, "log10_of_the_prefactor_of_exp(−ΔH/RT)_per_s": 19.6}}, "400 °C": {"log10_of_the_rate_per_s": {"ωB97M-V": -4.2, "PBE0-D3(BJ)": -3.3, "r²SCAN-D4": -4.3, "ωB97M(2)": -5.4}, "spread_across_methods_in_powers_of_ten": 2.1, "in_ωB97M-V": {"set_by": "the products' parting", "ΔH_kJ_per_mol": 306, "log10_of_the_prefactor_of_exp(−ΔH/RT)_per_s": 19.6}}}, "species": [{"species": "Mo(OEt)4", "name": "tetraethoxomolybdenum", "formula": "C8H20MoO4", "spin": "triplet", "⟨S²⟩_in_ωB97M-V": 2.007, "spins_tried": ["singlet", "triplet"], "electronic_energies_of_other_low_spins_over_this_one_kJ_per_mol": {"broken-symmetry singlet (a mixture of spins, with ⟨S²⟩ = 0.17 in ωB97M-V)": {"ωB97M-V": 20.6, "PBE0-D3(BJ)": 28.7, "r²SCAN-D4": 28.6, "ωB97M(2)": 12.1}}, "starts_relaxed": {"by the learned potential": 122, "by DFT, until clearly higher": 5}, "in_PBE0-D3(BJ)": {"bonds_to_the_centre": [{"ligand": "OEt", "count": 1, "distances_Å": {"Mo–O": 1.939}, "bond_order": 0.84, "relaxed_force_constant_N_per_m": 318, "ligand's_intrinsic_charge_e": -0.43}, {"ligand": "OEt", "count": 3, "distances_Å": {"Mo–O": 1.881}, "bond_order": 0.9, "relaxed_force_constant_N_per_m": 367, "ligand's_intrinsic_charge_e": -0.38}], "angles_degrees": {"O–Mo–O": [92, 103, 104, 115, 118]}, "centre's_charge_e": {"intrinsic": 1.56, "Bader": 2.23}, "centre's_intrinsic_spin_population": 1.79, "dipole_moment_D": 1.83, "highest_filled_level_eV": -5.1, "orbital_gap_eV": 4.07, "zero_point_energy_kJ_per_mol": 737.0, "entropy_at_298_K_J_per_mol_K": 605, "strongest_harmonic_infrared_bands_[cm⁻¹,km/mol]": [[599, 186], [921, 196], [1089, 474], [1120, 219], [3128, 197]], "atoms_Å": "Mo 0.000 0.000 0.000; C 3.176 2.238 1.443; C 2.655 0.919 0.916; O 1.572 1.134 0.054; H 4.048 2.081 2.081; H 3.465 2.885 0.614; H 2.408 2.751 2.024; H 3.456 0.392 0.379; H 2.370 0.272 1.761; C 2.647 -1.738 -1.738; C 1.990 -2.218 -0.464; O 0.675 -1.723 -0.334; H 3.648 -2.165 -1.838; H 2.736 -0.649 -1.735; H 2.057 -2.034 -2.607; H 1.922 -3.311 -0.458; H 2.588 -1.928 0.408; C 0.379 1.523 -3.502; C -0.195 2.024 -2.198; O -0.731 0.958 -1.439; H 0.745 2.358 -4.104; H -0.378 0.987 -4.078; H 1.214 0.845 -3.317; H 0.575 2.538 -1.614; H -1.011 2.731 -2.385; C -0.771 2.538 2.488; C -0.411 1.098 2.771; O -0.768 0.252 1.699; H -1.839 2.633 2.289; H -0.520 3.171 3.342; H -0.222 2.904 1.617; H -0.944 0.736 3.656; H 0.662 1.008 2.981"}}, {"species": "Mo(OEt)3", "name": "triethoxomolybdenum", "formula": "C6H15MoO3", "spin": "quartet", "⟨S²⟩_in_ωB97M-V": 3.758, "spins_tried": ["doublet", "quartet"], "electronic_energies_of_other_low_spins_over_this_one_kJ_per_mol": {"broken-symmetry doublet (a mixture of spins, with ⟨S²⟩ = 1.13 in ωB97M-V)": {"ωB97M-V": 45.3, "PBE0-D3(BJ)": 57.0, "r²SCAN-D4": 45.8, "ωB97M(2)": 43.1}}, "starts_relaxed": {"by the learned potential": 98, "by DFT, until clearly higher": 6}, "in_PBE0-D3(BJ)": {"bonds_to_the_centre": [{"ligand": "OEt", "count": 3, "distances_Å": {"Mo–O": 1.891}, "bond_order": 0.88, "relaxed_force_constant_N_per_m": 362, "ligand's_intrinsic_charge_e": -0.41}], "angles_degrees": {"O–Mo–O": [120]}, "centre's_charge_e": {"intrinsic": 1.24, "Bader": 1.78}, "centre's_intrinsic_spin_population": 2.89, "dipole_moment_D": 3.02, "highest_filled_level_eV": -5.63, "orbital_gap_eV": 4.39, "zero_point_energy_kJ_per_mol": 551.2, "entropy_at_298_K_J_per_mol_K": 514, "strongest_harmonic_infrared_bands_[cm⁻¹,km/mol]": [[588, 337], [909, 122], [1138, 528], [3014, 244], [3116, 206]], "atoms_Å": "Mo 0.000 0.000 0.000; C -2.681 -0.498 -1.951; C -2.582 -1.404 -0.742; O -1.585 -1.018 0.169; H -1.756 -0.518 -2.534; H -3.495 -0.819 -2.604; H -2.875 0.533 -1.646; H -2.387 -2.435 -1.062; H -3.537 -1.411 -0.206; C 1.376 -1.342 -2.747; C 2.303 -1.208 -1.558; O 1.642 -0.863 -0.366; H 0.887 -0.391 -2.973; H 1.935 -1.651 -3.634; H 0.605 -2.091 -2.553; H 3.072 -0.454 -1.766; H 2.823 -2.157 -1.385; C 0.141 2.635 -2.067; C -0.224 2.956 -0.633; O -0.048 1.875 0.247; H 1.179 2.301 -2.136; H 0.026 3.520 -2.697; H -0.503 1.850 -2.470; H -1.267 3.290 -0.578; H 0.397 3.783 -0.269"}}, {"species": "OEt", "name": "ethoxyl radical", "formula": "C2H5O", "smiles": "CC[O]", "spin": "doublet", "⟨S²⟩_in_ωB97M-V": 0.754}], "run_times": ["search over shapes, conformers and spins, with the learned potential OrbMol-v2, 3 runs (8 to 33 atoms): 22 to 1,341 s each on 4 vCPUs (AMD EPYC).", "PBE0-D3(BJ) relaxations and vibrations, in the DFT code, 2 runs (25 to 33 atoms): 1,211 to 1,821 s each on 16 vCPUs (AMD EPYC).", "single points in four functionals, with PBE0's charges and bond orders, in the DFT code, 4 runs (25 to 33 atoms): 93 to 409 s each on 16 vCPUs (AMD EPYC).", "PBE0-D3(BJ) relaxations and vibrations, in the DFT code (8 atoms): 45 s on 4 vCPUs (AMD EPYC).", "single points in four functionals, with PBE0's charges and bond orders, in the DFT code (8 atoms): 31 s on 4 vCPUs (AMD EPYC).", "PBE0 single points without and with spin–orbit coupling, in the DFT code (33 atoms): 160 s on 16 vCPUs (AMD EPYC).", "PBE0 single points without and with spin–orbit coupling, in the DFT code (25 atoms): 64 s on 8 vCPUs (AMD EPYC).", "PBE0 single points without and with spin–orbit coupling, in the DFT code (8 atoms): 19 s on 4 vCPUs (AMD EPYC).", "PBE0-D3(BJ) single points of the two unrelaxed fragments, in the DFT code (25 atoms): 10 s on 8 vCPUs (AMD EPYC)."]}